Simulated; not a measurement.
{"material": "amorphous SiO₂/largely crystalline HfO₂ with an oxide layer of 50% Ge and 50% Ra", "family": "dipole layers between amorphous silica and largely crystalline hafnia", "design": {"dopant": "Ra", "codopant": "Ge", "share": 50}, "added_cations_1e14_per_cm2": {"Ge": 3.63, "Ra": 3.63}, "method": "Learned potentials made this structure. NEP89 quenched the two films, and PET-MAD relaxed them, and then, with every mass set to 25 u, melted the middle of the stack at 5000 K, held it at 3200 K for 4.5 ps, cooled it to 1400 K in 9 ps and then to 100 K, and relaxed it. r²SCAN at 500 eV (PAW, Γ point, dipole correction) then relaxed it for up to 12 steps, towards 0.12 eV/Å. Atoms tagged 0 stayed where the potentials put them, and those tagged 2 moved as one body. The undoped stacks' and crystalline oxides' values were calculated beforehand in the DFT code, with the same PAW files. A threshold shift is the vacuum step of a blank, which is the same stack with a layer of HfO₂, less this stack's.", "check_against_measurements": "This method missed its check: for six elements, differences between mean shifts were 0.32 V off, where 0.25 was allowed and predicting no change gives 0.44. That supports a large change's direction, and not its size. The other quantities are unchecked. No measured shift was compared for Ge. No measured shift was compared for Ra.", "limits": "There is no silicon channel, gate metal or fixed charge, and the layer was put at the interface by hand. The potentials have no explicit long-range electrostatics. PET-MAD's energies favour large dipoles more than r²SCAN's do, so it probably exaggerates differences between layers. The slab's free faces can set its gap. The melt's height is fixed by an assumed volume for each oxide, which the added thickness mostly repeats.", "note": "This is one small glass. Its step scatters from glass to glass by 0.6 to 1.2 V, depending on the layer, so only the mean of many is a prediction. A state's shares are as the DFT code divides it among the atoms, and another division would give other shares.", "zero_of_the_shifts": "The blank only adds HfO₂ to HfO₂, which should shift nothing, yet its vacuum step lies 0.26 ± 0.05 V from that of the stack with no layer, for an unknown cause. So the zero of these shifts is unsure by about that much, and those from the blank were mostly more negative than the measured ones.", "threshold_shift_of_all_cells_V": {"mean": -0.895, "standard_error": 0.082, "cells": 118, "mean_from_the_stack_with_no_layer": -0.644}, "r2SCAN": {"vacuum_step_hafnia_less_silica_eV": 0.697, "slab_gap_eV": 2.491, "highest_filled_state_shares": {"O": 0.92, "Si": 0.0, "Hf": 0.05, "Ra": 0.03, "Ge": 0.0}, "lowest_empty_state_shares": {"O": 0.59, "Si": 0.08, "Hf": 0.01, "Ra": 0.02, "Ge": 0.3}, "threshold_shift_V": -2.048, "largest_force_left_eV_per_angstrom": 0.794, "dopants": {"Ge": {"effective_coordination_number": 3.65, "oxygen_bond_angstrom": 1.753, "share_of_its_oxygens_on_Si": 0.21, "share_of_its_oxygens_on_Hf": 0.5}, "Ra": {"effective_coordination_number": 5.14, "oxygen_bond_angstrom": 2.71, "share_of_its_oxygens_on_Si": 0.13, "share_of_its_oxygens_on_Hf": 0.67}}, "Si_O_Si_bridges": 46, "oxygens_on_one_Si": 4, "O_O_bonds": 0}, "structure_from_the_learned_potentials": {"cell_angstrom": [10.5, 10.5, 29.0], "elements": "O O O O Si O O Si O Si O Si O O O O O Si Si O O Si Si Si O Si O O O Si O O O Si Si O O O Si O Si O O Si O Si O O Si O O O O O Si O O O O O O Si O Si Si O O O Si O O Si O O Hf O O O O O Hf O Hf Hf O O O Hf Hf O Hf Hf O O Hf Hf O O O O O O O O O Hf O O Hf Hf O O O O O O O Hf O O O Hf Hf Hf O Hf Hf O O O Hf O O O Hf O O O Hf O Hf O Hf O O Ra Ra Ge O Ge O O O Ge Ge O O O O Ra O O Ra O", "tags": "11101010110011101010101001111111010100000111000000000001100111001111000111221212221211212222211111112212122121221211212111211122221221122111212211111111111111111111", "positions_angstrom": [[1.521, 8.103, 11.87], [7.735, 8.183, 9.635], [6.956, 3.285, 11.951], [5.884, 2.443, 5.372], [1.299, 1.461, 11.491], [0.564, 1.267, 5.287], [9.176, 3.902, 11.108], [8.22, 1.629, 8.172], [8.981, 5.991, 9.234], [4.007, 5.566, 10.266], [4.979, 0.571, 7.137], [3.121, 4.092, 7.555], [7.192, 8.981, 12.229], [0.707, 9.463, 9.693], [1.386, 6.976, 9.53], [8.508, 2.124, 5.132], [9.576, 8.581, 11.492], [9.2, 8.319, 5.749], [1.637, 8.451, 8.833], [8.0, 7.351, 5.143], [5.324, 0.579, 9.878], [5.835, 0.018, 8.39], [8.086, 8.118, 11.211], [1.862, 1.843, 8.649], [3.276, 1.653, 5.503], [4.428, 8.024, 8.777], [8.196, 2.032, 9.717], [3.35, 4.921, 8.948], [0.207, 5.707, 11.529], [1.523, 6.666, 11.111], [8.525, 1.265, 12.134], [2.82, 5.764, 11.405], [7.012, 6.582, 7.42], [9.175, 5.495, 10.769], [3.934, 6.487, 6.042], [3.151, 8.947, 9.134], [9.583, 1.3, 7.369], [5.411, 6.386, 5.347], [4.66, 1.943, 6.322], [0.157, 7.94, 5.1], [6.974, 6.236, 5.819], [0.486, 0.177, 12.056], [3.305, 2.013, 9.353], [8.176, 2.564, 11.232], [1.915, 0.639, 7.558], [9.534, 1.0, 5.765], [1.792, 3.168, 7.687], [2.84, 7.321, 5.182], [8.152, 7.243, 8.38], [7.395, 0.229, 7.984], [2.162, 9.77, 5.297], [4.149, 7.168, 7.483], [7.429, 4.682, 5.501], [3.195, 5.057, 6.267], [1.643, 8.293, 5.68], [4.568, 2.412, 11.719], [4.678, 7.019, 10.005], [9.048, 9.944, 5.498], [7.467, 2.858, 7.414], [8.128, 6.48, 11.594], [5.204, 4.753, 10.919], [4.08, 1.381, 10.606], [4.41, 3.12, 7.411], [1.981, 0.748, 5.912], [5.413, 3.701, 12.152], [0.85, 1.812, 9.939], [5.679, 8.936, 8.447], [0.989, 2.782, 12.459], [7.337, 3.072, 5.806], [9.196, 7.953, 7.352], [1.437, 8.235, 7.276], [0.496, 9.264, 11.303], [9.199, 10.077, 17.186], [4.028, 8.666, 20.172], [2.305, 0.355, 23.472], [0.552, 6.754, 23.896], [8.666, 10.268, 14.449], [2.308, 9.602, 21.888], [7.519, 8.372, 20.232], [5.806, 9.609, 21.884], [9.304, 0.356, 23.47], [5.805, 7.082, 22.085], [9.279, 9.423, 19.55], [5.805, 0.359, 23.469], [7.802, 0.32, 19.773], [0.496, 5.627, 20.052], [5.805, 1.832, 22.079], [7.414, 1.963, 18.711], [7.556, 8.196, 22.368], [7.556, 4.314, 23.841], [5.804, 5.609, 23.473], [0.556, 2.942, 22.37], [4.056, 4.313, 23.845], [0.6, 3.163, 20.224], [7.318, 6.932, 17.854], [9.918, 5.842, 15.707], [7.976, 5.801, 16.305], [4.17, 5.796, 20.117], [2.431, 5.94, 18.343], [2.47, 3.353, 18.121], [0.555, 4.312, 23.841], [9.306, 7.077, 22.075], [5.514, 5.868, 17.958], [7.558, 6.756, 23.895], [0.506, 8.301, 20.21], [7.556, 2.946, 22.367], [2.305, 7.075, 22.082], [0.997, 7.059, 16.372], [4.054, 8.194, 22.372], [9.479, 4.272, 19.587], [7.555, 9.564, 23.843], [0.554, 9.561, 23.839], [5.908, 3.268, 18.249], [2.305, 1.825, 22.081], [5.779, 8.349, 18.298], [7.704, 5.552, 19.373], [4.053, 6.754, 23.9], [5.84, 4.662, 19.738], [9.306, 1.828, 22.081], [10.206, 5.208, 17.651], [4.094, 3.201, 20.206], [2.312, 4.462, 19.792], [4.054, 2.945, 22.37], [4.057, 7.176, 18.618], [7.551, 3.169, 20.27], [2.046, 9.786, 19.829], [2.304, 5.605, 23.474], [5.804, 4.36, 21.886], [4.054, 1.505, 23.896], [4.056, 9.563, 23.845], [4.109, 2.15, 18.301], [7.554, 1.506, 23.894], [9.302, 9.605, 21.885], [3.009, 0.597, 18.814], [5.98, 9.642, 19.783], [9.306, 4.354, 21.884], [0.555, 1.503, 23.899], [7.14, 8.381, 16.146], [0.608, 6.89, 18.547], [5.699, 0.686, 18.446], [9.305, 5.608, 23.468], [9.081, 2.796, 18.14], [0.556, 8.191, 22.367], [2.307, 4.354, 21.889], [9.427, 7.663, 14.987], [3.525, 4.54, 15.714], [6.803, 6.43, 14.072], [7.564, 0.104, 13.118], [3.995, 2.083, 16.352], [0.234, 4.229, 13.165], [6.04, 0.596, 13.598], [0.334, 0.215, 19.392], [3.794, 7.502, 16.389], [2.239, 8.31, 16.356], [8.709, 9.097, 15.798], [5.132, 4.388, 13.552], [2.796, 0.782, 11.453], [2.148, 8.478, 18.217], [2.144, 9.848, 15.669], [4.943, 10.254, 15.736], [1.154, 4.812, 14.514], [9.228, 4.732, 13.891], [0.707, 1.457, 17.074], [9.226, 7.743, 18.289]]}, "structure_after_r2SCAN": {"cell_angstrom": [10.5, 10.5, 29.0], "elements": "O O O O Si O O Si O Si O Si O O O O O Si Si O O Si Si Si O Si O O O Si O O O Si Si O O O Si O Si O O Si O Si O O Si O O O O O Si O O O O O O Si O Si Si O O O Si O O Si O O Hf O O O O O Hf O Hf Hf O O O Hf Hf O Hf Hf O O Hf Hf O O O O O O O O O Hf O O Hf Hf O O O O O O O Hf O O O Hf Hf Hf O Hf Hf O O O Hf O O O Hf O O O Hf O Hf O Hf O O Ra Ra Ge O Ge O O O Ge Ge O O O O Ra O O Ra O", "tags": "11101010110011101010101001111111010100000111000000000001100111001111000111221212221211212222211111112212122121221211212111211122221221122111212211111111111111111111", "positions_angstrom": [[1.611, 8.022, 11.836], [7.739, 8.164, 9.638], [6.986, 3.222, 11.834], [5.884, 2.443, 5.372], [1.292, 1.31, 11.413], [0.564, 1.267, 5.287], [9.216, 3.901, 10.979], [8.22, 1.629, 8.172], [8.978, 5.987, 9.18], [4.049, 5.493, 10.254], [4.979, 0.571, 7.137], [3.121, 4.092, 7.555], [7.33, 9.068, 12.162], [0.744, 9.407, 9.689], [1.432, 6.92, 9.487], [8.508, 2.124, 5.132], [9.672, 8.369, 11.398], [9.2, 8.319, 5.749], [1.673, 8.405, 8.836], [8.0, 7.351, 5.143], [5.309, 0.537, 9.846], [5.835, 0.018, 8.39], [8.126, 8.072, 11.221], [1.862, 1.843, 8.649], [3.276, 1.653, 5.503], [4.474, 7.982, 8.795], [8.223, 1.982, 9.705], [3.358, 4.922, 8.918], [0.229, 5.656, 11.424], [1.56, 6.597, 11.072], [8.814, 1.365, 12.108], [2.853, 5.7, 11.355], [7.012, 6.582, 7.42], [9.167, 5.498, 10.721], [3.934, 6.487, 6.042], [3.188, 8.891, 9.157], [9.583, 1.3, 7.369], [5.411, 6.386, 5.347], [4.66, 1.943, 6.322], [0.157, 7.94, 5.1], [6.974, 6.236, 5.819], [0.524, 0.042, 12.06], [3.297, 2.034, 9.361], [8.261, 2.559, 11.205], [1.915, 0.639, 7.558], [9.534, 1.0, 5.765], [1.792, 3.168, 7.687], [2.84, 7.321, 5.182], [8.152, 7.243, 8.38], [7.395, 0.229, 7.984], [2.162, 9.77, 5.297], [4.149, 7.168, 7.483], [7.429, 4.682, 5.501], [3.195, 5.057, 6.267], [1.643, 8.293, 5.68], [4.565, 2.234, 11.725], [4.757, 6.94, 9.985], [9.048, 9.944, 5.498], [7.467, 2.858, 7.414], [8.108, 6.43, 11.568], [5.182, 4.579, 10.859], [4.058, 1.293, 10.569], [4.41, 3.12, 7.411], [1.981, 0.748, 5.912], [5.437, 3.527, 12.107], [0.814, 1.691, 9.874], [5.686, 8.93, 8.428], [1.101, 2.661, 12.29], [7.337, 3.072, 5.806], [9.196, 7.953, 7.352], [1.437, 8.235, 7.276], [0.545, 9.144, 11.297], [9.105, 9.609, 17.068], [4.486, 7.523, 19.801], [2.733, -0.727, 23.063], [0.98, 5.671, 23.488], [9.045, 10.178, 14.303], [2.736, 8.519, 21.479], [7.925, 7.392, 19.792], [6.234, 8.527, 21.476], [9.732, -0.726, 23.061], [6.233, 6.0, 21.676], [9.704, 8.601, 19.243], [6.233, -0.724, 23.06], [8.085, -0.609, 19.543], [0.917, 4.583, 19.634], [6.233, 0.75, 21.67], [7.894, 0.799, 18.143], [7.984, 7.113, 21.959], [7.984, 3.231, 23.432], [6.232, 4.526, 23.064], [0.984, 1.859, 21.961], [4.484, 3.23, 23.436], [0.998, 2.111, 19.845], [7.835, 6.029, 17.98], [10.051, 5.552, 15.441], [8.171, 5.578, 16.081], [4.527, 4.708, 19.732], [2.817, 4.972, 17.93], [2.871, 2.313, 17.834], [0.983, 3.229, 23.433], [9.734, 5.995, 21.667], [6.043, 4.861, 17.752], [7.986, 5.673, 23.486], [0.929, 7.323, 19.856], [7.984, 1.863, 21.959], [2.733, 5.992, 21.673], [1.311, 6.308, 16.13], [4.482, 7.111, 21.963], [9.865, 3.195, 19.239], [7.983, 8.481, 23.434], [0.982, 8.479, 23.43], [6.356, 2.185, 17.81], [2.733, 0.742, 21.672], [6.241, 7.362, 17.87], [8.144, 4.545, 19.271], [4.481, 5.672, 23.491], [6.248, 3.52, 19.363], [9.734, 0.745, 21.672], [10.352, 4.54, 17.254], [4.585, 2.148, 19.796], [2.719, 3.468, 19.407], [4.482, 1.862, 21.961], [4.519, 6.112, 18.255], [7.994, 2.091, 19.847], [2.529, 8.806, 19.449], [2.732, 4.522, 23.065], [6.232, 3.278, 21.478], [4.482, 0.422, 23.487], [4.484, 8.48, 23.436], [4.574, 1.098, 17.901], [7.982, 0.424, 23.485], [9.73, 8.523, 21.476], [3.813, -0.467, 18.824], [6.287, 8.711, 19.327], [9.734, 3.272, 21.475], [0.983, 0.42, 23.491], [7.075, 8.491, 15.301], [0.998, 5.963, 18.23], [6.165, -0.359, 17.885], [9.733, 4.525, 23.059], [9.512, 1.889, 17.716], [0.984, 7.108, 21.958], [2.735, 3.271, 21.48], [9.69, 7.477, 14.883], [3.43, 3.762, 15.548], [6.661, 6.132, 14.147], [7.865, 0.169, 13.098], [4.094, 1.07, 16.02], [0.31, 4.125, 12.908], [6.366, 0.819, 13.419], [0.841, -0.814, 18.864], [4.181, 6.535, 15.915], [2.666, 7.418, 16.04], [8.742, 8.843, 15.479], [5.07, 4.129, 13.502], [2.783, 0.599, 11.331], [2.682, 7.518, 17.872], [2.384, 8.917, 15.325], [4.85, 9.672, 14.633], [1.337, 4.808, 14.071], [9.312, 4.419, 13.71], [1.088, 0.575, 16.59], [9.678, 7.068, 17.914]]}, "run_times": ["melt and quench of 2 cells with the learned potential PET-MAD, 64 runs (164 atoms): 2,034 to 4,594 s each on 4 vCPUs (AMD EPYC, Intel Xeon).", "r²SCAN relaxation, 128 runs (164 atoms): 271 to 3,019 s each on 16 vCPUs (AMD EPYC, Intel Xeon).", "HSE06 single point, 4 runs (164 atoms): 438 to 837 s each on 16 vCPUs (AMD EPYC, Intel Xeon)."]}